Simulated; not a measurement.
{"formula": "C4H12N4O6", "space_group": "C2/c", "property": "refractive index and optical absorption", "method": {"name": "r²SCAN+rVV10 by independent particles, moved to HSE06's gap, without excitons, local fields, phonons or spin–orbit coupling", "program": "dft", "known_error": "In our tests on three crystals of molecules or rare-gas atoms the refractive index was 6 to 9% too high, partly because their relaxed cells are denser than the measured ones."}, "notes": ["Local fields, which are strong in a molecule or a molecular ion, would lower the index most along its bonds, and can halve the birefringence, though they hardly changed a carbonate's.", "The nitrate ion also absorbs light near 4.1 eV, by an excitation within the ion, which a band gap leaves out (in water at 303 nm: Holliman et al., 2017, Sci. Rep. 7, 11105).", "The onsets rest on HSE06's gap, which is too narrow in such crystals, and leave out excitons, which lower a real edge and so take back much of that error, or reverse it. In our two tests, that gap lay 0.3 and 0.4 eV above the measured edge of absorption.", "Coordinates of k are in the reciprocal axes of the conventional cell.", "The remaining notes are on the crystal's structure and ground state.", "In a crystal of molecules, the gap in r²SCAN+rVV10 was typically 35 to 45% narrower than by G₀W₀ in our tests."], "caution": "Some of these results are doubtful; see the notes after them.", "structure": {"cell": {"a": 14.353, "b": 5.811, "c": 11.765, "beta": 118.67}, "sites": [["C", "8f", 0.1677, 0.1847, 0.3733], ["C", "8f", 0.2413, 0.1636, 0.6103], ["H", "8f", 0.0837, 0.1055, 0.4683], ["H", "8f", 0.0962, 0.2312, 0.2851], ["H", "8f", 0.1222, 0.3841, 0.4833], ["H", "8f", 0.1841, 0.0025, 0.3692], ["H", "8f", 0.2207, 0.1966, 0.6866], ["H", "8f", 0.2399, 0.5181, 0.3895], ["O", "8f", 0.028, 0.0888, 0.6268], ["O", "8f", 0.0462, 0.46, 0.643], ["O", "8f", 0.1115, 0.3084, 0.9575], ["N", "8f", 0.0119, 0.7131, 0.3951], ["N", "8f", 0.1461, 0.2146, 0.4842]], "relaxed_in": "r²SCAN+rVV10", "starting_structure": "a measured one from the Crystallography Open Database"}, "values": {"refractive_index_at_long_wavelengths": 1.59, "electronic_permittivity": 2.54, "refractive_index_at_589_nm": 1.61, "refractive_index_at_589_nm_by_polarisation": {"at 3° from c": 1.47, "nearly perpendicular to the bc plane": 1.67, "along b": 1.68}, "birefringence_at_long_wavelengths": 0.191, "birefringence_at_589_nm": 0.205, "abbe_number": 52, "onset_of_direct_absorption_at_1_per_μm_eV": 5.62, "onset_above_band_gap_eV": 0.21, "onset_of_direct_absorption_at_10_per_μm_eV": 6.56, "direct_absorption_at_589_nm_per_μm": 0, "efficiency_of_an_ideal_solar_cell_0.5_μm_thick_by_direct_absorption_percent": 0.0}, "ground_state": {"method": "r²SCAN+rVV10", "program": "dft", "energy_above_hull_meV_per_atom": 434, "magnetic_order": "none"}, "notes_on_the_results": {"notes": ["Every transition is moved up by 1.50 eV, which makes the least direct gap 5.49 eV, as in HSE06. The band gap in HSE06 is 5.41 eV, and without phonons nothing is absorbed between the two.", "The transition across r²SCAN+rVV10's least direct gap, at the zone-boundary point k = (1, 0, 0), is forbidden or nearly so: its Kane energy 2|p|²/m is under 0.01 eV. The first transition at that point whose mean Kane energy is 1 eV or more lies 1.15 eV higher.", "Some polarisation reaches 1 per μm at 5.58 eV, but from 5.78 to 6.51 eV none does, and only at 6.79 eV do they all. The first polarisation lies along b and the last at 9° from c, 90° apart. In between, the strongest absorption falls back to 0.00 per μm, at 6.31 eV.", "Up to 12 eV, the mean ε₂, smoothed by 0.1 eV, has a peak of 5.4 at 7.2 eV.", "A weaker band lies below the main absorption, and the onset at 1 per μm may be either's.", "The remaining notes are on the crystal's structure and ground state.", "Its volume ends 7% smaller than in the measured structure from which it began. The calculation leaves out thermal and zero-point expansion."]}, "run_times": {"this_property": ["HSE06 single point with band energies (52 atoms, 24 k-points, bands at 4 k-points): 43 s on 16 vCPUs (Intel Xeon).", "r²SCAN+rVV10 single point with independent-particle optics (52 atoms, 50 k-points, 198 bands, k·p interpolation between the k-points): 45 s on 16 vCPUs (Intel Xeon).", "r²SCAN+rVV10 single point with independent-particle optics (52 atoms, 50 k-points, 1 k-point for the optics, 75 empty bands): 29 s on 16 vCPUs (Intel Xeon).", "Together these used 31 vCPU-minutes."]}}